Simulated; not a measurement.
{"formula": "He", "space_group": "Fm-3m", "property": "phonon spectrum", "method": {"name": "harmonic phonons by finite displacements in r²SCAN+rVV10", "program": "Our DFT code for the forces and phonopy 4.13 for the interpolation, with our own scripts for the force constants and sums", "known_error": "In our tests of r²SCAN on insulators without moments, the highest optical frequency at Γ, without any longitudinal shift, was typically 1.3% from the measured one (91 crystals) and the entropy at 298 K 1.2% (62), with nine in ten within about 6 and 4%, but one soft polar mode was 30% too low."}, "notes": ["The force constants are from frozen waves at 11 distinct wavevectors, on a superlattice that is at least 22 Å across.", "The sums over the modes are given whether or not the crystal survives to each temperature, and leave out anharmonicity and thermal expansion.", "The low modes, which move whole molecules or free atoms against one another, weren't tested against measurement.", "An instability between the calculated wavevectors could be missed, as could a weak one to a uniform strain.", "The Debye temperature is that of a Debye spectrum with the same mean frequency, and can lie far from the usual one, which rests on the sound waves.", "The dispersion's lines are in the reciprocal axes of the conventional cell, and run from Γ up to the wave that doubles the primitive cell. A point with * is interpolated, which is least sure for the lowest branches, and can make a real mode imaginary.", "The remaining notes are on the crystal's structure and ground state.", "In a crystal of molecules, the gap in r²SCAN+rVV10 was typically 35 to 45% narrower than by G₀W₀ in our tests."], "caution": "Some of these results are doubtful; see the notes after them.", "values": {"has_imaginary_modes": null, "highest_frequency_cm-1": 15, "frequencies_at_zone_boundary_cm-1": {"L": [7, 7, 15], "X": [11, 11, 15]}, "dispersion_cm-1": {"(ζ, 0, 0)": {"ζ = 0": [0, 0, 0], "ζ = 1/4*": [3, 3, 5], "ζ = 1/2": [8, 8, 11], "ζ = 3/4*": [10, 10, 14], "ζ = 1": [11, 11, 15]}, "(ζ, ζ, 0)": {"ζ = 0": [0, 0, 0], "ζ = 1/4": [4, 6, 7], "ζ = 1/2": [9, 10, 12], "ζ = 3/4": [10, 12, 13], "ζ = 1": [11, 11, 15]}, "(ζ, ζ, ζ)": {"ζ = 0": [0, 0, 0], "ζ = 1/8*": [3, 3, 3], "ζ = 1/4*": [5, 5, 10], "ζ = 3/8*": [6, 6, 14], "ζ = 1/2": [7, 7, 15]}}, "density_of_states": {"bin_width_cm-1": 5, "percent_of_modes": [5, 48, 47, 0]}, "mean_frequency_cm-1": 10, "debye_temperature_of_the_mean_frequency_K": 19, "widest_gap_cm-1": 0, "zero_point_energy_meV_per_atom": 1.8, "vibrational_free_energy_meV_per_atom": {"50 K": -17, "100 K": -52, "200 K": -140, "298 K": -239, "600 K": -590, "1000 K": -1115}, "vibrational_entropy_J_per_K_mol_atoms": {"50 K": 57.9, "100 K": 75.1, "200 K": 92.4, "298 K": 102.3, "600 K": 119.8, "1000 K": 132.5}, "isochoric_heat_capacity_J_per_K_mol_atoms": {"50 K": 24.8, "100 K": 24.9, "200 K": 24.9, "298 K": 24.9, "600 K": 24.9, "1000 K": 24.9}, "isochoric_specific_heat_at_298_K_J_per_g_K": 6.23, "mean_on_site_force_constant_N_per_m": {"He": 0}, "rms_displacement_along_one_axis_at_298_K_Å": null, "rms_displacement_along_one_axis_at_0_K_Å": null}, "structure": {"cell": {"a": 6.428}, "sites": [["He", "4a", 0, 0, 0]], "relaxed_in": "r²SCAN+rVV10", "starting_structure": "a calculated one from the Materials Project"}, "ground_state": {"method": "r²SCAN+rVV10", "program": "our DFT code", "energy_above_hull_meV_per_atom": 0, "magnetic_order": "none"}, "notes_on_the_results": {"notes": ["The mode of 7 cm⁻¹ at L is within the calculation's noise of zero, and so might be imaginary.", "The zone's boundary is listed only where a wave doubles the cell. The softest mode there moves the atoms mostly across the wavevector.", "The spectrum has no gap wider than 6 cm⁻¹.", "A mode at Γ or on the zone's boundary is too soft, beside the calculation's noise, to be sure of its frequency or that it's real, so the displacements are unsettled and may be far off, and the sums at 50 to 200 K are less sure than the rest.", "The remaining notes are on the crystal's structure and ground state.", "Solid He's energy hardly depends on its volume, so the relaxed volume and density say little. In our tests in r²SCAN, with and without dispersion, hcp He ended at 50 to 62 Å³ per atom in our DFT code, and at 39 to 42 in VASP."]}, "run_times": {"this_property": ["Our DFT code, r²SCAN+rVV10 single point, 13 runs: from 4 s (1 atom, 128 k-points) to 24 s (8 atoms, 16 k-points) on 4 vCPUs (Intel Xeon), summing to 2.9 min.", "phonopy, phonon spectrum and thermal properties from given force constants (1 atom): 1 s on 4 vCPUs (AMD EPYC).", "phonopy, phonon density of states from given force constants (1 atom): 3 s on 4 vCPUs (AMD EPYC).", "phonopy, phonon dispersion from given force constants (1 atom): 2 s on 4 vCPUs (AMD EPYC).", "Together these used 12 vCPU-minutes."]}}